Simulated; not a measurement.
{"case": "Sn in place of Si at the interface of Sc₃Si₅(11-20) on Si(001)", "method": "The results below are calculated by density functional theory, and not measured. Each follows the name of its functional. The learned potential PET-MAD relaxed 259 starting structures. From its lowest and undistorted sites, r²SCAN in our DFT code (PAW, 500 eV, Gaussian smearing of 0.1 eV) relaxed 21 to 0.02 eV/Å on a shifted 3×2 k-mesh, and gave the listed sites' values on 6×4. The slab has a dipole correction. Its two ends are held, at the distance that PET-MAD's relaxation or else the clean cell gave, unless r²SCAN's stress across it was over 0.3 GPa and so reset that. HSE06, also in our DFT code, ran on the whole cell at r²SCAN's structures. Its value is its difference from r²SCAN on 3×2, added to r²SCAN's. Taking that on 2×1 instead moves the energies and shifts that are given by up to 0.05 eV. For 4 of HSE06's sites our DFT code warned that a state with a gap or unpaired electrons might lie lower, which wasn't pursued. Band edges are the bulk crystal's in the same functional, placed in the cell by the potential at its atoms. For the lower density, only each region's lowest site, and any undistorted rival of a distorted one, were relaxed again by r²SCAN in a wider cell, with spin where they had it and values on 3×3. The meshes leave a change of under about 0.03 eV between the densities unresolved. A site has spin only where a moment is given. Nothing has spin–orbit coupling.", "check_against_measurements": "This method failed its check against measurements: r²SCAN missed 14 segregation and partition energies at silicides and germanides by 0.46 eV (root mean square), against 0.28 eV for guessing zero, though nearly all of those rest on one study each and about half weren't at equilibrium. Its shifts at the lowest site missed 22 measured changes in the effective barrier, mostly at unknown densities of dopant, by 0.26 eV, against 0.29 eV for guessing no change, and had the right sign for only 11 of the 15 that were 0.1 eV or more. No measurement tested the segregation energy from the semiconductor's interior, which site is lowest, the barriers themselves, or any value in HSE06 or at the lower density.", "numerical_checks": "In 24 cases at contacts, r²SCAN single points in VASP came within 0.08 eV of our DFT code's for one segregation energy each and any shift, and a finer k-mesh moved those by up to 0.04 eV. A longer search found no lower site for that energy but for a form of Se in Si that only a dense sheet can take. A slab thinner by a fifth moved four dopants' energies at one contact by up to 0.07 eV from the semiconductor's interior and 0.13 eV from the metal's.", "limits": "This is one ordered interface at 0 K, with one dopant atom in each cell. It has no steps, dislocations, vacancies, clusters or second phases, which can dominate a real sample, and nothing tests whether so much of the dopant would dissolve.", "interface": "Calculated figures here are r²SCAN's, unless another method is named. Sc₃Si₅ (AlB₂ type with ordered vacancies, space group P-62m, with a = 6.30 and c = 3.89 Å before straining) is laid with its (11-20) face on Si(001), and its [0 0 0 1] direction along the semiconductor's [1 −1 0]. The semiconductor has r²SCAN's own lattice, and the contact is strained to fit it, by −0.9% along that direction and +5.8% across it. That leaves it under a mean tension of 2.7 GPa, which a relaxed film lacks. That stress lowers a dopant's energy inside the contact by about 0.08 eV for each 5 Å³ that it adds, and does the opposite for one that shrinks the crystal. This orientation was picked because it fits a small cell, and needn't be the one in which a real film grows. The Si ends in a plane of 6 Si, with 1 bond between those atoms. The next plane has 4 Si, and the one over it 6 Sc. The bonds from the semiconductor to the contact, up to 1.2 times the sum of the covalent radii, are 12 Si–Sc of 2.97 to 3.13 Å and 8 Si–Si of 2.37 to 2.38 Å. The slab has 29 Å of the semiconductor under 17 Å of the contact. The contact's far face is held on the strained crystal's sites, and is bare. Hydrogen closes every bond of the semiconductor's far face. The learned potential PET-MAD searched over where each crystal ends and how the two lie, with single atoms of Sc and Si added or removed, and r²SCAN relaxed 10 of its lowest structures. The lowest of those was taken. Short anneals with that potential then found no lower arrangement of the same atoms. The search may have missed a lower structure, and kept only abrupt ones, so any mixing or further reaction of the two crystals is left out. The structure wasn't compared with a measured one.", "definitions": "The segregation energy is that of the cell with Sn on the lowest site found at the interface, less that with it on the lowest found in one side's interior, both in place of Si. It is negative where the dopant prefers the interface, which reaches from about 3.6 Å under the boundary to 4.2 Å over it. The boundary is the height at which Si, below, meets Sc₃Si₅. The energies in sites count from that lowest site at the interface. Every cell is neutral and has one dopant, so in an interior too the dopants form a sheet. Its carriers can pass to the other side, 1 to 2 nm away, so that reference isn't a bulk crystal's at a set Fermi level. The shift is the doped cell's barrier for electrons less the clean cell's, from the electrostatic potential at the deep atoms of each side, so that it includes any band bending in the first 1 to 2 nm. The barrier for holes changes by as much the other way. A barrier lies between the Fermi level and a band edge of bulk Si, and is negative where the Fermi level is in that band. Sn was also tried in place of Sc or as an interstitial, with DFT only where the potential put that near the lowest. Sites that replace different atoms are compared at the chemical potentials that the crystals Si and Sc₃Si₅ set.", "dopant_density_in_1e14_per_cm2": 1.12, "segregation_energy_eV": {"from the interior of Si": {"r2SCAN": -0.65, "HSE06": -0.64}, "from the interior of Sc₃Si₅": {"r2SCAN": -0.45, "HSE06": -0.49}}, "electron_barrier_shift_eV": {"r2SCAN": 0.06, "HSE06": 0.08}, "lowest_site_at_the_interface": {"relaxed_in": "r2SCAN", "place": "the first atomic layer of Si", "sort": "in place of Si", "height_over_the_boundary_A": -0.5, "neighbours": "3 Si at 2.59 to 2.67 Å and 2 Sc at 3.08 Å", "replaces_atom": 129}, "partition_energy_eV": {"inside Sc₃Si₅ less inside Si": {"r2SCAN": -0.19, "HSE06": -0.15}}, "barriers_eV": {"r2SCAN": {"clean": {"for electrons": 0.06, "for holes": 0.71}, "doped": {"for electrons": 0.12, "for holes": 0.65}}, "HSE06": {"clean": {"for electrons": 0.14, "for holes": 1.01}, "doped": {"for electrons": 0.22, "for holes": 0.93}}}, "at_a_lower_density_in_r2SCAN": {"dopant_density_in_1e14_per_cm2": 0.56, "segregation_energy_eV": {"from the interior of Si": -0.59, "from the interior of Sc₃Si₅": -0.43}, "electron_barrier_shift_eV": 0.04, "neighbours_at_the_interface": "3 Si at 2.59 to 2.66 Å and 2 Sc at 3.07 to 3.08 Å"}, "sites": [{"relaxed_in": "r2SCAN", "place": "the interior of Si", "sort": "in place of Si", "height_over_the_boundary_A": -15.6, "neighbours": "4 Si at 2.52 to 2.53 Å", "replaces_atom": 63, "counts_as_the_interface": false, "energy_eV": {"r2SCAN": 0.65, "HSE06": 0.64}}, {"relaxed_in": "r2SCAN", "place": "the seventh atomic layer of Si", "sort": "in place of Si", "height_over_the_boundary_A": -8.8, "neighbours": "4 Si at 2.53 to 2.54 Å", "replaces_atom": 101, "counts_as_the_interface": false, "energy_eV": {"r2SCAN": 0.58}}, {"relaxed_in": "r2SCAN", "place": "the third atomic layer of Si", "sort": "in place of Si", "height_over_the_boundary_A": -3.2, "neighbours": "4 Si at 2.54 to 2.57 Å", "replaces_atom": 145, "largest_move_of_another_atom_A": 0.9, "counts_as_the_interface": true, "energy_eV": {"r2SCAN": 0.52, "HSE06": 0.44}, "electron_barrier_shift_eV": {"r2SCAN": 0.07, "HSE06": 0.1}}, {"relaxed_in": "r2SCAN", "place": "the first atomic layer of Si", "sort": "in place of Si", "height_over_the_boundary_A": -0.5, "neighbours": "3 Si at 2.59 to 2.67 Å and 2 Sc at 3.08 Å", "replaces_atom": 129, "counts_as_the_interface": true, "energy_eV": {"r2SCAN": 0.0, "HSE06": 0.0}, "electron_barrier_shift_eV": {"r2SCAN": 0.06, "HSE06": 0.08}}, {"relaxed_in": "r2SCAN", "place": "the first atomic layer of Sc₃Si₅", "sort": "in place of Si", "height_over_the_boundary_A": 0.8, "neighbours": "2 Si at 2.59 Å and 4 Sc at 2.97 to 2.99 Å", "replaces_atom": 137, "largest_move_of_another_atom_A": 0.8, "counts_as_the_interface": true, "energy_eV": {"r2SCAN": 0.28}, "electron_barrier_shift_eV": {"r2SCAN": 0.14}}, {"relaxed_in": "r2SCAN", "place": "the first atomic layer of Sc₃Si₅", "sort": "in place of Si", "height_over_the_boundary_A": 0.8, "neighbours": "2 Si at 2.59 Å and 4 Sc at 2.98 to 3.01 Å", "replaces_atom": 137, "largest_move_of_another_atom_A": 0.8, "counts_as_the_interface": true, "energy_eV": {"r2SCAN": 0.25}, "electron_barrier_shift_eV": {"r2SCAN": 0.21}}, {"relaxed_in": "r2SCAN", "place": "the first atomic layer of Sc₃Si₅", "sort": "in place of Si", "height_over_the_boundary_A": 0.9, "neighbours": "2 Si at 2.59 Å and 4 Sc at 2.96 to 2.97 Å", "replaces_atom": 141, "largest_move_of_another_atom_A": 0.8, "counts_as_the_interface": true, "energy_eV": {"r2SCAN": 0.34}, "electron_barrier_shift_eV": {"r2SCAN": 0.13}}, {"relaxed_in": "r2SCAN", "place": "the interior of Sc₃Si₅", "sort": "in place of Si", "height_over_the_boundary_A": 8.3, "neighbours": "4 Si at 2.67 to 2.91 Å and 6 Sc at 2.95 to 3.27 Å", "replaces_atom": 214, "counts_as_the_interface": false, "energy_eV": {"r2SCAN": 0.45, "HSE06": 0.49}}, {"relaxed_in": "r2SCAN", "place": "the interior of Sc₃Si₅", "sort": "in place of Si", "height_over_the_boundary_A": 9.3, "neighbours": "4 Si at 2.62 to 2.96 Å and 6 Sc at 2.91 to 3.36 Å", "replaces_atom": 185, "counts_as_the_interface": false, "energy_eV": {"r2SCAN": 0.52}}], "change_in_an_electrons_potential_energy": {"about": "In r²SCAN, with the dopant on that lowest site: the median over the other atoms in slices of 4 Å, against the deep atoms of Si.", "height_over_the_boundary_A": [-29, -27, -22, -18, -14, -10, -6, -2, 2, 6, 10, 14, 17], "eV": [0.0, 0.0, 0.0, 0.0, 0.0, 0.0, -0.01, 0.0, -0.06, -0.06, -0.06, -0.06, -0.06]}, "structures": {"about": "Cartesian positions in Å, both relaxed in r²SCAN. The doped one has the lowest site at the interface, and began from PET-MAD's relaxed structure. Atoms count from 1.", "cell": [[7.6993, 0.0, 0.0], [0.0, 11.5489, 0.0], [0.0, 0.0, 61.4403]], "boundary_z": 37.01, "held_atoms": [1, 2, 9, 10, 17, 18, 25, 26, 33, 34, 41, 42, 49, 50, 51, 52, 53, 54, 55, 56, 57, 58, 59, 60, 203, 204, 205, 206, 207, 208, 231, 232, 233, 234, 235, 236], "clean": ["Si 1.612 9.623 7.817", "Si 1.960 11.547 9.103", "Si 3.880 7.698 10.462", "Si 3.843 9.622 11.823", "Si 5.769 5.773 13.184", "Si 5.771 7.698 14.546", "Si 7.696 3.849 15.907", "Si 7.696 5.773 17.268", "Si 1.611 1.923 7.817", "Si 1.960 3.848 9.103", "Si 3.880 11.547 10.463", "Si 3.843 1.923 11.823", "Si 5.768 9.623 13.184", "Si 5.771 11.548 14.545", "Si 7.696 7.698 15.907", "Si 7.696 9.623 17.268", "Si 1.612 5.772 7.815", "Si 1.960 7.697 9.101", "Si 3.880 3.848 10.462", "Si 3.844 5.773 11.822", "Si 5.768 1.924 13.184", "Si 5.771 3.849 14.545", "Si 7.696 11.548 15.907", "Si 7.696 1.924 17.268", "Si 5.461 9.623 7.817", "Si 5.809 11.547 9.104", "Si 0.031 7.698 10.462", "Si 7.694 9.623 11.823", "Si 1.919 5.773 13.184", "Si 1.922 7.698 14.546", "Si 3.846 3.849 15.907", "Si 3.847 5.773 17.270", "Si 5.461 1.923 7.818", "Si 5.810 3.848 9.103", "Si 0.031 11.548 10.463", "Si 7.693 1.924 11.823", "Si 1.919 9.623 13.184", "Si 1.922 11.548 14.546", "Si 3.846 7.698 15.908", "Si 3.847 9.623 17.269", "Si 5.461 5.773 7.819", "Si 5.810 7.699 9.102", "Si 0.031 3.848 10.463", "Si 7.693 5.774 11.823", "Si 1.919 1.924 13.184", "Si 1.922 3.849 14.545", "Si 3.846 11.548 15.908", "Si 3.847 1.924 17.270", "H 0.139 9.620 7.616", "H 2.179 9.625 6.444", "H 0.138 1.923 7.613", "H 2.178 1.923 6.444", "H 0.140 5.771 7.607", "H 2.183 5.771 6.444", "H 6.030 9.625 6.444", "H 3.989 9.624 7.611", "H 3.988 1.925 7.616", "H 6.027 1.922 6.444", "H 6.025 5.771 6.445", "H 3.988 5.775 7.619", "Si 1.921 1.924 18.631", "Si 1.921 3.849 19.993", "Si 3.847 11.548 21.353", "Si 3.847 1.924 22.714", "Si 5.771 9.623 24.077", "Si 5.768 11.547 25.440", "Si 7.697 7.697 26.792", "Si 7.697 9.624 28.146", "Si 1.915 5.775 29.522", "Si 1.898 7.696 30.891", "Si 3.847 3.857 32.232", "Si 1.921 5.773 18.631", "Si 1.922 7.698 19.992", "Si 3.847 3.849 21.352", "Si 3.847 5.773 22.714", "Si 5.769 1.923 24.079", "Si 5.769 3.849 25.440", "Si 7.697 0.002 26.793", "Si 7.697 1.924 28.158", "Si 1.897 9.624 29.532", "Si 1.901 0.002 30.892", "Si 3.847 7.711 32.206", "Si 1.921 9.623 18.631", "Si 1.921 11.548 19.992", "Si 3.847 7.698 21.353", "Si 3.847 9.624 22.714", "Si 5.769 5.774 24.079", "Si 5.767 7.700 25.440", "Si 7.697 3.848 26.797", "Si 7.697 5.775 28.154", "Si 1.920 1.922 29.522", "Si 1.921 3.849 30.879", "Si 3.847 11.531 32.213", "Si 5.772 1.924 18.631", "Si 5.773 3.849 19.993", "Si 7.697 11.548 21.355", "Si 7.697 1.923 22.720", "Si 1.924 9.623 24.077", "Si 1.926 11.547 25.440", "Si 3.847 7.705 26.812", "Si 3.847 9.624 28.191", "Si 5.779 5.775 29.522", "Si 5.795 7.696 30.891", "Si 7.696 3.840 32.241", "Si 5.772 5.773 18.631", "Si 5.772 7.698 19.992", "Si 7.697 3.849 21.358", "Si 7.697 5.775 22.720", "Si 1.926 1.923 24.079", "Si 1.925 3.849 25.440", "Si 3.847 11.541 26.810", "Si 3.847 1.920 28.165", "Si 5.797 9.624 29.532", "Si 5.793 0.002 30.892", "Si 7.696 7.661 32.301", "Si 5.772 9.623 18.631", "Si 5.772 11.548 19.992", "Si 7.697 7.698 21.355", "Si 7.697 9.623 22.717", "Si 1.925 5.774 24.079", "Si 1.927 7.700 25.440", "Si 3.847 3.849 26.807", "Si 3.847 5.777 28.168", "Si 5.774 1.922 29.522", "Si 5.773 3.849 30.879", "Si 7.696 0.042 32.299", "Si 3.846 5.809 33.565", "Si 5.703 2.028 34.978", "Si 5.066 3.852 36.390", "Si 7.696 0.201 37.576", "Si 3.847 9.616 33.587", "Si 5.723 5.667 34.976", "Si 5.811 7.656 36.257", "Si 3.846 1.902 33.548", "Si 5.766 9.623 34.952", "Si 5.719 0.039 36.260", "Si 7.696 7.516 37.722", "Si 7.696 5.704 33.667", "Si 1.990 2.028 34.978", "Si 2.627 3.852 36.390", "Si 3.846 0.170 37.734", "Si 7.696 9.631 33.609", "Si 1.970 5.667 34.976", "Si 1.881 7.657 36.257", "Si 7.696 1.983 33.689", "Si 1.927 9.623 34.952", "Si 1.974 0.039 36.260", "Si 3.846 7.515 37.580", "Sc 5.730 5.645 38.665", "Sc 5.792 2.062 38.659", "Sc 5.774 9.625 38.505", "Si 7.696 8.463 40.031", "Si 7.696 11.102 39.849", "Si 7.696 3.878 39.493", "Si 7.696 1.880 40.725", "Si 7.696 5.928 40.666", "Sc 5.781 0.092 41.779", "Sc 5.760 7.609 41.782", "Sc 5.772 3.851 41.670", "Si 7.696 2.369 43.061", "Si 7.696 5.395 43.002", "Si 7.696 9.623 42.428", "Si 7.696 7.673 43.831", "Si 7.696 0.046 43.830", "Sc 1.963 5.645 38.665", "Sc 1.901 2.062 38.659", "Sc 1.918 9.625 38.506", "Si 3.846 8.142 39.850", "Si 3.846 10.765 40.042", "Si 3.846 3.824 39.543", "Si 3.846 1.756 40.666", "Si 3.846 5.828 40.740", "Sc 1.912 0.092 41.779", "Sc 1.932 7.609 41.782", "Sc 1.921 3.851 41.670", "Si 3.846 2.286 42.998", "Si 3.846 5.348 43.068", "Si 3.846 9.626 42.438", "Si 3.846 7.661 43.840", "Si 3.846 0.022 43.839", "Sc 5.782 5.914 44.964", "Sc 5.764 1.788 44.961", "Sc 5.775 9.625 44.739", "Si 7.696 8.082 46.165", "Si 7.696 11.174 46.166", "Si 7.696 3.846 45.509", "Si 7.696 1.919 46.977", "Si 7.696 5.784 46.978", "Sc 5.770 0.152 48.126", "Sc 5.772 7.549 48.126", "Sc 5.769 3.851 47.872", "Si 7.696 2.297 49.312", "Si 7.696 5.402 49.315", "Si 7.696 9.626 48.685", "Si 7.696 7.701 50.164", "Si 7.696 -0.001 50.164", "Sc 5.771 5.949 51.251", "Sc 5.772 1.751 51.251", "Sc 5.772 9.624 51.050", "Si 7.696 8.220 52.550", "Si 7.696 11.029 52.549", "Si 7.696 3.850 51.865", "Si 7.696 1.890 53.252", "Si 7.696 5.809 53.252", "Sc 5.771 0.134 54.376", "Sc 5.771 7.565 54.376", "Sc 5.771 3.849 54.126", "Si 7.696 9.624 54.940", "Sc 1.911 5.914 44.963", "Sc 1.928 1.788 44.961", "Sc 1.917 9.625 44.739", "Si 3.846 8.094 46.174", "Si 3.846 11.153 46.172", "Si 3.846 3.856 45.514", "Si 3.846 1.911 46.975", "Si 3.846 5.789 46.975", "Sc 1.922 0.152 48.126", "Sc 1.920 7.549 48.126", "Sc 1.924 3.851 47.872", "Si 3.846 2.293 49.312", "Si 3.847 5.407 49.311", "Si 3.846 9.624 48.685", "Si 3.846 7.702 50.164", "Si 3.846 -0.002 50.165", "Sc 1.922 5.949 51.251", "Sc 1.921 1.751 51.251", "Sc 1.921 9.624 51.050", "Si 3.847 8.220 52.549", "Si 3.847 11.027 52.550", "Si 3.847 3.849 51.864", "Si 3.846 1.890 53.252", "Si 3.846 5.809 53.252", "Sc 1.922 0.134 54.376", "Sc 1.922 7.565 54.376", "Sc 1.922 3.849 54.126", "Si 3.846 9.624 54.940"], "doped": ["Si 1.612 9.623 7.699", "Si 1.960 11.547 8.984", "Si 3.880 7.698 10.344", "Si 3.843 9.622 11.705", "Si 5.768 5.773 13.067", "Si 5.770 7.698 14.429", "Si 7.695 3.848 15.791", "Si 7.694 5.773 17.153", "Si 1.611 1.923 7.699", "Si 1.960 3.848 8.984", "Si 3.880 11.547 10.345", "Si 3.843 1.923 11.706", "Si 5.768 9.622 13.067", "Si 5.770 11.547 14.429", "Si 7.695 7.698 15.791", "Si 7.694 9.623 17.154", "Si 1.612 5.772 7.697", "Si 1.960 7.697 8.983", "Si 3.880 3.848 10.345", "Si 3.844 5.773 11.705", "Si 5.768 1.923 13.067", "Si 5.770 3.848 14.429", "Si 7.695 11.547 15.791", "Si 7.694 1.923 17.153", "Si 5.461 9.623 7.698", "Si 5.809 11.547 8.985", "Si 0.031 7.698 10.344", "Si 7.693 9.623 11.706", "Si 1.919 5.773 13.067", "Si 1.921 7.698 14.429", "Si 3.845 3.848 15.791", "Si 3.845 5.773 17.154", "Si 5.461 1.923 7.700", "Si 5.810 3.848 8.985", "Si 0.031 11.547 10.345", "Si 7.693 1.923 11.706", "Si 1.919 9.623 13.067", "Si 1.921 11.547 14.429", "Si 3.846 7.698 15.792", "Si 3.845 9.623 17.154", "Si 5.461 5.773 7.700", "Si 5.810 7.699 8.984", "Si 0.031 3.848 10.345", "Si 7.693 5.773 11.705", "Si 1.919 1.923 13.068", "Si 1.921 3.848 14.429", "Si 3.846 11.547 15.792", "Si 3.845 1.923 17.154", "H 0.139 9.620 7.498", "H 2.179 9.625 6.326", "H 0.138 1.923 7.495", "H 2.178 1.923 6.326", "H 0.140 5.771 7.488", "H 2.183 5.771 6.325", "H 6.030 9.625 6.326", "H 3.989 9.624 7.492", "H 3.988 1.925 7.497", "H 6.027 1.922 6.326", "H 6.025 5.771 6.327", "H 3.988 5.775 7.501", "Si 1.919 1.923 18.515", "Si 1.919 3.848 19.877", "Si 3.844 11.548 21.240", "Si 3.843 1.925 22.600", "Si 5.768 9.623 23.964", "Si 5.766 11.550 25.323", "Si 7.692 7.693 26.680", "Si 7.688 9.623 28.028", "Si 1.915 5.776 29.417", "Si 1.902 7.714 30.764", "Si 3.846 3.856 32.139", "Si 1.919 5.773 18.515", "Si 1.919 7.698 19.878", "Si 3.844 3.848 21.237", "Si 3.843 5.771 22.601", "Si 5.767 1.926 23.963", "Si 5.767 3.848 25.329", "Si 7.692 0.004 26.681", "Si 7.693 1.923 28.053", "Si 1.901 9.623 29.392", "Si 1.903 -0.016 30.764", "Si 3.832 7.723 32.102", "Si 1.920 9.623 18.516", "Si 1.919 11.548 19.878", "Si 3.844 7.697 21.240", "Si 3.844 9.623 22.602", "Si 5.767 5.771 23.963", "Si 5.766 7.695 25.323", "Si 7.692 3.848 26.691", "Si 7.693 5.774 28.050", "Si 1.918 1.921 29.416", "Si 1.921 3.848 30.777", "Si 3.832 11.519 32.105", "Si 5.770 1.923 18.516", "Si 5.770 3.848 19.878", "Si 7.694 11.548 21.242", "Si 7.695 1.924 22.605", "Si 1.920 9.623 23.965", "Si 1.922 11.548 25.327", "Si 3.846 7.699 26.694", "Si 3.849 9.623 28.060", "Si 5.774 5.777 29.420", "Si 5.785 7.704 30.786", "Si 7.695 3.841 32.139", "Si 5.770 5.773 18.516", "Si 5.770 7.697 19.879", "Si 7.695 3.848 21.241", "Si 7.694 5.772 22.605", "Si 1.922 1.925 23.966", "Si 1.921 3.848 25.332", "Si 3.846 11.545 26.692", "Si 3.845 1.919 28.056", "Si 5.787 9.623 29.415", "Si 5.783 -0.007 30.786", "Si 7.705 7.688 32.171", "Si 5.770 9.623 18.517", "Si 5.770 11.548 19.879", "Si 7.694 7.697 21.242", "Si 7.694 9.622 22.603", "Si 1.921 5.772 23.967", "Si 1.923 7.698 25.327", "Si 3.845 3.849 26.698", "Si 3.845 5.776 28.060", "Si 5.770 1.920 29.420", "Si 5.769 3.848 30.778", "Si 7.705 0.014 32.168", "Si 3.831 5.821 33.461", "Si 5.733 1.906 34.807", "Sn 5.103 3.850 36.405", "Si 7.695 0.204 37.530", "Si 3.844 9.617 33.507", "Si 5.751 5.788 34.807", "Si 5.804 7.676 36.197", "Si 3.831 1.887 33.444", "Si 5.766 9.622 34.881", "Si 5.726 0.019 36.197", "Si 7.695 7.516 37.657", "Si 7.715 5.743 33.525", "Si 1.970 2.010 34.881", "Si 2.435 3.850 36.313", "Si 3.845 0.180 37.667", "Si 7.697 9.629 33.525", "Si 1.951 5.687 34.881", "Si 1.885 7.654 36.198", "Si 7.714 1.945 33.543", "Si 1.925 9.623 34.883", "Si 1.964 0.043 36.199", "Si 3.845 7.508 37.536", "Sc 5.742 5.736 38.748", "Sc 5.799 1.970 38.744", "Sc 5.773 9.627 38.474", "Si 7.691 8.425 39.981", "Si 7.694 11.114 39.813", "Si 7.676 3.874 39.505", "Si 7.706 1.878 40.745", "Si 7.706 5.917 40.691", "Sc 5.776 0.084 41.768", "Sc 5.756 7.617 41.770", "Sc 5.765 3.851 41.682", "Si 7.694 2.370 43.077", "Si 7.693 5.393 43.021", "Si 7.692 9.621 42.405", "Si 7.693 7.678 43.823", "Si 7.693 0.040 43.822", "Sc 1.945 5.632 38.661", "Sc 1.887 2.071 38.658", "Sc 1.918 9.627 38.470", "Si 3.844 8.136 39.816", "Si 3.847 10.806 39.991", "Si 3.845 3.827 39.543", "Si 3.828 1.771 40.688", "Si 3.828 5.831 40.748", "Sc 1.909 0.075 41.767", "Sc 1.930 7.625 41.769", "Sc 1.915 3.851 41.684", "Si 3.839 2.287 43.015", "Si 3.838 5.357 43.074", "Si 3.845 9.627 42.412", "Si 3.842 7.670 43.834", "Si 3.842 0.016 43.831", "Sc 5.776 5.920 44.962", "Sc 5.761 1.782 44.961", "Sc 5.772 9.625 44.728", "Si 7.692 8.086 46.160", "Si 7.692 11.170 46.160", "Si 7.692 3.846 45.509", "Si 7.692 1.916 46.976", "Si 7.692 5.787 46.976", "Sc 5.768 0.149 48.124", "Sc 5.770 7.551 48.125", "Sc 5.766 3.851 47.868", "Si 7.694 2.296 49.310", "Si 7.694 5.404 49.312", "Si 7.694 9.625 48.685", "Si 7.694 7.701 50.164", "Si 7.694 -0.001 50.163", "Sc 5.770 5.949 51.250", "Sc 5.770 1.751 51.250", "Sc 5.771 9.624 51.051", "Si 7.695 8.220 52.550", "Si 7.695 11.029 52.548", "Si 7.695 3.850 51.864", "Si 7.696 1.890 53.252", "Si 7.696 5.809 53.252", "Sc 5.771 0.134 54.376", "Sc 5.771 7.565 54.376", "Sc 5.771 3.849 54.126", "Si 7.696 9.624 54.940", "Sc 1.908 5.922 44.966", "Sc 1.924 1.779 44.965", "Sc 1.913 9.625 44.734", "Si 3.844 8.101 46.170", "Si 3.844 11.146 46.167", "Si 3.843 3.855 45.519", "Si 3.844 1.907 46.974", "Si 3.844 5.793 46.973", "Sc 1.920 0.149 48.124", "Sc 1.917 7.551 48.124", "Sc 1.921 3.851 47.868", "Si 3.845 2.290 49.310", "Si 3.845 5.410 49.308", "Si 3.844 9.624 48.683", "Si 3.845 7.703 50.163", "Si 3.845 -0.003 50.164", "Sc 1.921 5.949 51.250", "Sc 1.920 1.750 51.250", "Sc 1.920 9.624 51.051", "Si 3.846 8.219 52.548", "Si 3.846 11.028 52.549", "Si 3.846 3.849 51.864", "Si 3.847 1.890 53.252", "Si 3.847 5.809 53.252", "Sc 1.922 0.134 54.376", "Sc 1.922 7.565 54.376", "Sc 1.922 3.849 54.126", "Si 3.847 9.624 54.940"]}, "run_times": ["r²SCAN relaxation in our DFT code, 29 runs (236 to 237 atoms): 264 to 823 s each on 16 vCPUs (AMD EPYC, Intel Xeon).", "search of the dopant's sites with the learned potential PET-MAD (236 atoms): 1,055 s on 16 vCPUs (AMD EPYC).", "r²SCAN single point in our DFT code, 15 runs (2 to 236 atoms): 3 to 722 s each on 16 vCPUs (AMD EPYC).", "r²SCAN single point in our DFT code, 11 runs (236 to 472 atoms): 330 to 751 s each on 32 vCPUs (AMD EPYC).", "HSE06 single point in our DFT code, 9 runs (236 atoms): 115 to 390 s each on 32 vCPUs (AMD EPYC).", "HSE06 single point in our DFT code (236 atoms): 242 s on 16 vCPUs (AMD EPYC).", "HSE06 single point in our DFT code, 3 runs (236 atoms): 3,812 to 5,726 s each on 60 vCPUs (Intel Xeon).", "r²SCAN relaxation in our DFT code, 5 runs (472 atoms): 457 to 1,100 s each on 32 vCPUs (AMD EPYC).", "run in our DFT code that needed a larger machine, 2 runs (472 atoms): 659 to 708 s each on 32 vCPUs (AMD EPYC).", "r²SCAN single point in our DFT code, 2 runs (472 atoms): 648 to 721 s each on 60 vCPUs (Intel Xeon).", "r²SCAN band edges of a bulk crystal in our DFT code, 2 runs (2 atoms): 5 s each on 16 vCPUs (AMD EPYC).", "HSE06 band edges of a bulk crystal in our DFT code (2 atoms): 7 s on 16 vCPUs (AMD EPYC)."]}